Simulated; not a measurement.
{"formula": "OsAl2", "space_group": "I4/mmm", "property": "band gap under pressure", "method": {"name": "r²SCAN, from cells of slightly less and more volume with the shape and atoms relaxed, at 0 K", "program": "our DFT code", "known_error": "In our tests of r²SCAN on nine mostly stiff crystals without moments, the gap's dE/d ln V was on average 1.0 eV from the measured one and its dE/dP 7 meV per GPa, though a soft crystal's error per GPa can be many times that."}, "notes": ["The slopes leave out spin–orbit coupling, which can change them.", "The remaining notes are on the crystal's structure and ground state.", "In an intermetallic compound, boride, carbide or silicide of a transition metal, the gap in r²SCAN can be too wide as well as too narrow."], "caution": "Some of these results are doubtful; see the notes after them.", "structure": {"cell": {"a": 3.157, "c": 8.31}, "sites": [["Os", "2a", 0, 0, 0], ["Al", "4e", 0, 0, 0.3387]], "relaxed_in": "r²SCAN", "starting_structure": "a calculated one from the Materials Project"}, "values": {"gap_slope_with_pressure_meV_per_GPa": 1.8, "gap_slope_with_log_volume_eV": -0.37, "least_direct_gap_slope_with_log_volume_eV": -2.13, "hydrostatic_bulk_modulus_GPa": 206}, "ground_state": {"method": "r²SCAN", "program": "our DFT code", "energy_above_hull_meV_per_atom": 0, "band_gap_eV": 0.46, "band_gap_with_spin_orbit_eV": 0.52, "magnetic_order": "none"}, "notes_on_the_results": {"notes": ["With 2% less and more volume (steps of 0.02 in ln V), and the shape and atoms relaxed, the pressure changes by +4.29 and −3.94 GPa, which is a bulk modulus of 206 GPa. Each 1% of volume changes a by 0.33% and c by 0.34%.", "The r²SCAN gap changes by +7 meV when squeezed and by −8 meV when stretched, so dE/d ln V is −0.37 eV and dE/dP is 1.8 meV per GPa.", "The least direct gap changes by +42 meV when squeezed and by −43 meV when stretched, so its dE/d ln V is −2.13 eV and its dE/dP is 10.4 meV per GPa.", "A slope of under 1 eV in the volume is within the method's error, so even its sign is unsure.", "The remaining notes are on the crystal's structure and ground state.", "An estimate puts this formula's other structure higher. It rests on a stored DFT result in VASP's r²SCAN+rVV10, shifted by a fit to the scale of our DFT code's r²SCAN. Only the shift depends on a structure that a learned potential relaxed."]}, "run_times": {"this_property": ["Our DFT code, r²SCAN relaxation in a fixed cell, 5 runs (3 atoms, 864 k-points): from 6 s (1 step) to 8 s (3 steps) on 4 vCPUs (AMD EPYC), summing to 35 s.", "Our DFT code, r²SCAN single point with band energies, 3 runs (3 atoms, 512 k-points): from 5 s (bands at 64 k-points) to 5 s (bands at 59 k-points) on 4 vCPUs (AMD EPYC), summing to 15 s.", "Together these used 3.3 vCPU-minutes."]}}